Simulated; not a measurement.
{"formula": "TiRuPdAl", "space_group": "P4mm", "property": "Bader charges", "method": {"name": "r²SCAN, with Bader's analysis of the density", "program": "our DFT code", "known_error": "In our tests on over 100 crystals, our DFT code's and VASP's mean charges of an element differed by 0.01 e in the median, and by about 0.3 e at most, in perchlorates, where our DFT code's match a calculation with all the electrons."}, "notes": ["A Bader charge is not an oxidation state: in a salt it's usually smaller, and in an alloy it also counts how the atoms share the space.", "Our own script averages the atoms' charges, and gives any maximum of the density on a bond between two like atoms of a non-metal or metalloid to those atoms.", "Electrons between the atoms, as in an electride, count as an atom's unless the density has a maximum there."], "values": {"mean_charges_e": {"Ti": 1.49, "Ru": -1.7, "Pd": -1.55, "Al": 1.76}, "mean_basin_volumes_Å3": {"Ti": 9.2, "Ru": 21.0, "Pd": 20.7, "Al": 6.7}}, "structure": {"cell": {"a": 3.12, "c": 5.911}, "sites": [["Ti", "1a", 0, 0, 0], ["Ru", "1b", 0.5, 0.5, 0.2322], ["Pd", "1b", 0.5, 0.5, 0.7294], ["Al", "1a", 0, 0, 0.4857]], "relaxed_in": "r²SCAN", "starting_structure": "a calculated one from the Alexandria database"}, "ground_state": {"method": "r²SCAN", "program": "our DFT code", "energy_above_hull_meV_per_atom": 77, "magnetic_order": "none"}, "run_times": {"this_property": ["Our DFT code, r²SCAN single point with Bader charges (4 atoms, 3,584 k-points): 49 s on 4 vCPUs (Intel Xeon)."]}}